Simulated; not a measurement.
{"property": "adsorption energy", "adsorbate": "O2", "adsorbate_name": "oxygen", "adsorbate_formula": "O2", "surface": "bare Cu₂O(111)", "series": ["Adsorption of light diatomic gases on bare Cu₂O(111), changing the molecule", "Adsorption of oxidants on bare Cu₂O(111), changing the oxidant", "Adsorption of O2 on bare oxides, changing the oxide"], "definition": "The energy of the slab with one adsorbate, less those of the relaxed clean slab and the free adsorbate, so that a negative one means binding. It has no zero-point, thermal or spin–orbit term.", "method": "Plane-wave PAW DFT, with a dipole correction and Gaussian smearing of 0.01 eV, extrapolated to none. r²SCAN+rVV10 relaxed the slabs at a cutoff of 570 eV with the Γ point. rev-vdW-DF2, RPBE-D3, HSE06-D3 and ωB97M-V are self-consistent single points on those structures, at 510 eV (570 for ωB97M-V). D3 is the dftd3 library's, with zero damping for RPBE and Becke–Johnson damping for HSE06. The free adsorbate is in a box, at Γ. The DFT code's cutoffs are the middle of a smooth edge, and its single points have its search for lower electronic states. Its runs with the adsorbate are spin-polarised, with a free moment.", "slab": "The slab was cut from the bulk crystal, with 4 trilayers, of which the lowest 2 are held. Its back is bare and relaxed. Its cell has 32 O and 64 Cu, and one adsorbate on one side, which is 0.81 per nm².", "search": "The learned potential PET-MAD with D3 proposed poses from 80 starts and 24 further moves. DFT took a few steps in 20 trials, starting with 0 or 2 unpaired electrons, and went on to relax 4. The search was for the whole molecule, and didn't look for its reactions, whose products may lie much lower. Starts were put in contact, so a barrier may lie between the gas and a structure here.", "known_errors": "Against 25 measured energies of small molecules on bare MgO, TiO₂ and ZnO, r²SCAN+rVV10 passed our check. It missed them by 0.12 eV on average (20% of their mean), always binding too strongly, and changes between like cases by 0.08 eV (23%). The other methods' errors in the energies were 9% in rev-vdW-DF2, 17% in RPBE-D3, 24% in HSE06-D3 and 19% in ωB97M-V. None of those adsorbates was a radical or a reactive fragment, so this case counts as unchecked. In 76 adsorptions of molecules on silicon and, less often, its oxide and nitride, mostly weak ones, the mean differences from our values corrected to CCSD(T) were 8% (0.05 eV) for r²SCAN+rVV10, 10% for rev-vdW-DF2, 12% for ωB97M-V, 15% for RPBE-D3 and 17% for HSE06-D3. In 70 random cases, two searches that were at least as thorough as this one differed by over 0.05 eV in five (by up to 1.2 eV, or about 50%), and in a sixth only one of them found a minimum with the molecule whole. So a lower structure is missed in a few per cent or more. In 25 cases, 1.3 to 2 times the area moved the energy by 0.02 eV on average (1%), and 0.19 at most. In 27 cases on nine crystalline faces, a slab half as thick again moved it by 0.01 eV on average (1%) and 0.08 at most, but on rutile TiO₂(110) the thickness moved it by up to 0.3 eV (12%).", "notes": ["This is the stoichiometric face, whose singly bonded Cu have sunk sideways, 1.6 Å from their sites, and move easily. A face without them may be more stable, and wasn't tried.", "Relaxed again without the adsorbate, the slab ended 0.11 eV below its first form in r²SCAN+rVV10, and the energies count from that lower one. The search was then made again on the lowered slab, and its counts are of that second one."], "adsorption_energy_eV": {"r²SCAN+rVV10": -0.89, "rev-vdW-DF2": -0.74, "RPBE-D3": -0.34, "HSE06-D3": 0.19, "ωB97M-V": 0.52}, "agreement": "The functionals disagree on the sign, which is negative only in r²SCAN+rVV10, rev-vdW-DF2 and RPBE-D3. They span 1.41 eV, or 158% of r²SCAN+rVV10's value.", "in_r²SCAN+rVV10": {"geometry": {"about": "A bond here is a distance within 0.4 Å of the sum of two covalent radii, or 0.3 Å with H.", "binding": "1 of its O is bonded to 1 Cu of the surface; 1 of its O is bonded to 2 Cu of the surface.", "bonds_to_the_surface": {"adsorbate O to surface Cu (which had bonds to 1 O)": {"ang": [1.89], "bond_index_ICOBI": [0.33]}, "adsorbate O to surface Cu (which had bonds to 2 O)": {"ang": [2.1, 2.13], "bond_index_ICOBI": [0.19, 0.14]}}, "height_of_its_lowest_O_over_the_outermost_O_ang": 0.55, "its_most_changed_bonds_free_and_adsorbed_ang": {"O–O": [[1.205, 1.338]]}, "largest_move_in_the_slab_but_for_H_ang": {"Cu": 0.53}, "shortest_distance_to_its_periodic_images_ang": 10.75}, "parts_of_the_energy_eV": {"straining_the_slab": 0.2, "straining_the_adsorbate": 0.51, "joining_the_two_in_those_shapes": -1.6}, "rVV10's_term_within_the_whole_eV": -0.18, "bader_charges_e": {"net_on_the_adsorbate's_atoms": -0.79, "at_its_closest_bonds_before_and_after": {"surface Cu (which had bonds to 1 O)": [0.33, 0.6], "adsorbate O": [0.0, -0.4], "surface Cu (which had bonds to 2 O)": [0.62, 0.79]}}, "dipole_of_the_free_adsorbate_debye": 0.0, "shift_of_the_vacuum_level_on_adsorption_eV": 0.34, "moments_muB": {"free_adsorbate": 2.0, "clean_slab": 0.0, "slab_with_the_adsorbate": 2.0, "of_which_on_the_adsorbate_by_hirshfeld": 0.87, "largest_on_an_atom_of_the_slab": {"Cu": 0.24}}, "vibrations": {"about": "Harmonic and unscaled. The slab is fixed but for atoms bonded to the adsorbate (unless 6.5 or more times as heavy as their partner), so some modes are partly the slab's. The zero-point change is with all of it fixed. The adsorbed list has only modes with over 12% of their kinetic energy on the adsorbate. Modes against the surface are rough, and those under 100 cm⁻¹ aren't listed.", "free_per_cm": [1627], "adsorbed_per_cm": [983, 455, 337, 313, 227, 222, 174, 146, 110], "change_of_zero_point_energy_on_adsorption_eV": 0.04}, "other_relaxed_structures": [{"binding": "2 of its O are each bonded to 2 Cu of the surface.", "closest_bonds": ["adsorbate O to surface Cu (which had bonds to 1 O), 1.90 Å", "adsorbate O to surface Cu (which had bonds to 2 O), 2.07 Å"], "energy_from_the_same_zero_eV": -0.84}, {"binding": "2 of its O are each bonded to 1 Cu of the surface. Within the slab 1 Cu–O bond formed.", "closest_bonds": ["adsorbate O to surface Cu (which had bonds to 2 O), 1.83 Å", "adsorbate O to surface Cu (which had bonds to 1 O), 1.83 Å"], "energy_from_the_same_zero_eV": -0.77}], "structure": {"about": "In Å, from the slab's nearest atom, with z along the outward normal.", "cell_ang": [[11.965, 0.0, 0.0], [-5.982, 10.362, 0.0], [0.0, 0.0, 26.0]], "adsorbate": ["O -1.32 -0.53 1.24", "O -2.39 0.26 1.23"], "nearest_atoms_of_the_slab": ["Cu 0.00 0.00 0.00", "Cu -4.02 -0.46 0.12", "Cu -2.48 2.13 0.20", "Cu -2.14 -2.64 0.12", "O -4.09 1.36 -0.36", "O -3.80 -2.19 0.66", "O -0.87 0.14 -1.74", "O -0.93 2.94 0.67", "O -0.40 -3.12 -0.32", "Cu 1.17 -2.23 0.04", "Cu -2.33 -0.76 -2.42", "Cu 0.67 2.46 0.01"]}}, "orbital_levels_from_the_vacuum_eV": {"about": "A thin slab's edges differ from a thick crystal's, and may be those of either face. An empty level within 1.2 eV of the vacuum is left out.", "r²SCAN+rVV10": {"free_adsorbate": {"highest_filled": -7.38, "lowest_empty": -3.94}, "clean_slab_on_the_mesh": {"highest_filled": -5.04, "lowest_empty": -4.18}, "with_the_adsorbate_on_the_mesh": {"highest_filled": -5.34, "lowest_empty": -5.02, "shares_of_those_on_the_adsorbate": [0.04, 0.27]}}, "HSE06": {"free_adsorbate": {"highest_filled": -8.58, "lowest_empty": -3.29}, "clean_slab_on_the_mesh": {"highest_filled": -5.63, "lowest_empty": -3.61}, "with_the_adsorbate_on_the_mesh": {"highest_filled": -5.83, "lowest_empty": -4.94, "shares_of_those_on_the_adsorbate": [0.02, 0.28]}}}, "runs_below": "They are those on the slab with its adsorbate, and any that ran out of memory. The references' had like inputs, and are left out with their warnings. The first steps were stopped after six on purpose, which the DFT code can call a failure.", "run_times": ["search for poses with the learned potential PET-MAD-S 1.6.0 and D3, 2 runs (98 atoms): 436 to 531 s each on 16 vCPUs (AMD EPYC).", "r²SCAN+rVV10 first steps from several poses in the DFT code, 10 runs (98 atoms): 343 to 1,188 s each on 8 vCPUs (AMD EPYC, Intel Xeon).", "r²SCAN+rVV10 relaxation, 7 runs (98 atoms): 59 to 267 s each on 8 vCPUs (AMD EPYC).", "r²SCAN+rVV10 forces at displaced structures, for vibrations, in the DFT code, 2 runs (98 atoms): 2,117 to 2,248 s each on 8 vCPUs (AMD EPYC).", "r²SCAN+rVV10 single point, 7 runs (98 atoms): 260 to 877 s each on 8 vCPUs (AMD EPYC, Intel Xeon).", "rev-vdW-DF2 and RPBE single points (98 atoms): 492 s on 8 vCPUs (AMD EPYC).", "run in the DFT code that needed more memory, 2 runs: 1,267 to 2,966 s each on 8 vCPUs (AMD EPYC).", "HSE06 single point (98 atoms): 2,013 s on 16 vCPUs (AMD EPYC).", "ωB97M-V single point (98 atoms): 12,062 s on 16 vCPUs (AMD EPYC)."]}